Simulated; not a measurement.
{"formula": "Y4PdSn3", "space_group": "Pmm2", "property": "Mössbauer parameters", "of": {"nucleus": "119Sn"}, "method": {"name": "r²SCAN", "program": "dft", "known_error": "In our tests its isomer shifts missed 27 measured ones by 0.12 mm/s on average, and its splittings were typically a quarter off, and too large for tin(II)."}, "notes": ["The parameters are for atoms at rest. Velocities are for the γ ray of 23.87 keV. The splitting has the sign of eQVzz, for the excited level's tabulated quadrupole moment Q of −132 mb (Stone, IAEA, INDC(NDS)-0833, 2021). A site's number counts its element's sites in the structure's order.", "The isomer shift is against CaSnO₃ or SnO₂, from the density at the nucleus by a straight line that is fitted to the measured shifts of 27 sites. How well it ranks similar crystals hasn't been tested.", "Spin–orbit coupling is left out, which can move the gradients at and beside Sn. In our tests it moved some heavy elements' by next to nothing, and Bi's in Bi₂Se₃ by over half."], "caution": "The crystal's structure or ground state is in some doubt; see the notes after the results.", "values": {"sites": {"Sn1": {"isomer_shift_mm_per_s": 1.91, "quadrupole_splitting_mm_per_s": 1.31, "Vzz_1e21_V_per_m2": -14.9, "asymmetry": 0.62, "Vzz_axis": "along b"}, "Sn2": {"isomer_shift_mm_per_s": 1.77, "quadrupole_splitting_mm_per_s": 0.47, "Vzz_1e21_V_per_m2": -5.56, "asymmetry": 0.39, "Vzz_axis": "along b"}, "Sn3": {"isomer_shift_mm_per_s": 1.88, "quadrupole_splitting_mm_per_s": 1.09, "Vzz_1e21_V_per_m2": -13.1, "asymmetry": 0.14, "Vzz_axis": "along b"}}, "mean_isomer_shift_mm_per_s": 1.85}, "structure": {"cell": {"a": 4.367, "b": 4.308, "c": 11.271}, "sites": [["Y", "1a", 0, 0, 0], ["Y", "1b", 0, 0.5, 0.526], ["Y", "1c", 0.5, 0, 0.2922], ["Y", "1d", 0.5, 0.5, 0.7865], ["Pd", "1a", 0, 0, 0.7373], ["Sn", "1b", 0, 0.5, 0.2463], ["Sn", "1c", 0.5, 0, 0.5714], ["Sn", "1d", 0.5, 0.5, 0.0631]], "relaxed_in": "r²SCAN", "starting_structure": "a guess, made by putting other elements into a known structure and scaling its cell"}, "ground_state": {"method": "r²SCAN", "program": "dft", "energy_above_hull_meV_per_atom": 84, "magnetic_order": "none"}, "notes_on_the_results": {"notes": ["By Löwdin's projections, Sn1's valence shell holds 1.36 s and 3.07 p electrons, of which the p orbital along the axis of Vzz holds 1.16 electrons, and the two across it 0.96 each on average; Sn2's valence shell holds 1.35 s and 3.32 p electrons, of which the p orbital along the axis of Vzz holds 1.12 electrons, and the two across it 1.10 each on average; Sn3's valence shell holds 1.35 s and 3.11 p electrons, of which the p orbital along the axis of Vzz holds 1.16 electrons, and the two across it 0.97 each on average. These counts move charge from anions to cations, so they compare only between sites with like neighbours, and to about 0.03 electron. In our tests such counts followed large changes of a gradient, but not always those of about 10%. In a few test crystals an s electron was worth about +3.6 mm/s of shift, and a p electron −0.4.", "The remaining notes are on the crystal's structure and ground state.", "The crystal's relaxation moved far from the starting structure."]}, "run_times": {"this_property": ["r²SCAN single point with electric field gradients, 2 runs (8 atoms): 15 s (880 k-points) and 25 s (1,920 k-points) on 16 vCPUs (AMD EPYC).", "r²SCAN single point (8 atoms, 384 k-points): 34 s on 4 vCPUs (AMD EPYC).", "Together these used 13 vCPU-minutes."]}}